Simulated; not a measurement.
{"formula": "Eu2(C4O4)2(C2O4)·4H2O", "space_group": "P2_1/c", "property": "effective masses", "method": {"name": "r²SCAN+rVV10 without spin–orbit coupling or phonons, as the bare bands' conductivity masses, averaged over each edge's carriers at 300 K", "program": "The DFT code and BoltzTraP2 26.3.1"}, "notes": ["A carrier's mass is the harmonic mean over directions.", "The distance to the next band is the least at one k-point, among the states within 0.1 eV of the edge.", "A density-of-states mass is that of one band with both spins which would hold as many carriers.", "Spin–orbit coupling on its heavy atoms can change the masses markedly.", "The moments are held in their order, which a real crystal may have lost at 300 K. Another order, even of nearly the same energy, can halve or double a heavy mass.", "Values are capped at 50 mₑ. A heavier mass is only rough, and the interpolation's noise can make it far too light.", "Coordinates of k are in the reciprocal axes of the conventional cell.", "The remaining notes are on the crystal's structure and ground state.", "r²SCAN puts Eu's filled 4f levels too high, which narrows the gap of a compound of divalent Eu or closes it, and its volume can be 5% too small. It also binds trivalent Eu too weakly, by about 0.6 eV for each Eu atom beyond its usual error, in our test against measurement.", "Beside the open 4f shell of trivalent Ce, Eu or Yb, the gap in r²SCAN+rVV10 usually opens at the 4f levels, and was 4 to 8 times too narrow in our tests on five oxides.", "r²SCAN+rVV10 can choose the wrong magnetic order, or give one to a crystal that really has none."], "caution": "Some of these results are doubtful; see the notes after them.", "structure": {"cell": {"a": 9.633, "b": 9.622, "c": 9.932, "beta": 119.43}, "sites": [["Eu", "4e", 0.2327, 0.0579, 0.3681], ["H", "4e", -0.0171, 0.1292, 0.0436], ["H", "4e", 0.043, 0.7344, 0.3545], ["H", "4e", 0.1617, 0.1225, 0.8593], ["H", "4e", 0.2409, 0.1723, 0.0351], ["C", "4e", 0.0694, 0.0162, 0.5827], ["C", "4e", 0.2922, 0.6464, 0.6502], ["C", "4e", 0.3279, 0.7474, 0.0656], ["C", "4e", 0.4509, 0.6588, 0.7815], ["C", "4e", 0.4919, 0.7351, 0.2003], ["O", "4e", 0.0351, 0.0106, 0.6901], ["O", "4e", 0.0409, 0.1823, 0.1399], ["O", "4e", 0.1755, 0.5732, 0.63], ["O", "4e", 0.2022, 0.0443, 0.5971], ["O", "4e", 0.2054, 0.2018, 0.9296], ["O", "4e", 0.2486, 0.6907, 0.9371], ["O", "4e", 0.3874, 0.1642, 0.263], ["O", "4e", 0.4875, 0.1011, 0.5902]], "relaxed_in": "r²SCAN+rVV10", "starting_structure": "a measured one from the Crystallography Open Database"}, "values": {"electron_mass_mₑ": 18, "electron_masses_by_direction_mₑ": {"along b": 12, "along [10−1]": 15, "at 3° from [101]": "over 50"}, "electron_density_of_states_mass_mₑ": 9.6, "effective_density_of_conduction_states_at_300_K_per_cm3": 7.5e+20, "conduction_bottom_at": "near k = (0.12, 0, −0.5)", "distance_to_the_next_conduction_band_of_its_spin_eV": 0.0, "distance_to_the_conduction_bottom_of_the_other_spin_eV": 3.16, "hole_mass_mₑ": 14, "hole_masses_by_direction_mₑ": {"along b": 13, "at 13° from the normal to the ab plane": 13, "at 13° from a": 16}, "hole_density_of_states_mass_mₑ": 9.4, "effective_density_of_valence_states_at_300_K_per_cm3": 7.2e+20, "valence_top_at": "near k = (0.11, 0.22, 0.38)", "distance_to_the_next_valence_band_of_its_spin_eV": 0.0, "distance_to_the_valence_top_of_the_other_spin_eV": 0.08}, "ground_state": {"method": "r²SCAN+rVV10", "program": "dft", "energy_above_hull_meV_per_atom": 170, "magnetic_order": "ferromagnetic", "kind_of_order_is_decided_in_this_method": false}, "notes_on_the_results": {"notes": ["Electrons, whose edge lies at a point near k = (0.12, 0, −0.5): 12.4 mₑ along b, 15.0 along [10−1] and 59 at 3° from [101], with a harmonic mean of 18.3. Their density-of-states mass, that of one band with both spins which would hold as many carriers as all their valleys do, is 9.60 mₑ. At the edge's own wavevector, the next band of its spin lies 0.03 eV higher. Among the states within 0.1 eV of the edge, that vertical distance falls to zero. The other spin's edge lies about 3.16 eV higher.", "The valence band comes within 0.02 eV of its top at a point near k = (0.12, 0, −0.5) too.", "The gap of these bands, 0.12 eV, is well under HSE06's, 1.57, so their edges may be other states than the real ones, or have other shapes.", "The remaining notes are on the crystal's structure and ground state.", "Its Eu has a moment of about 6 μB, which marks it as trivalent, or nearly so. The real trivalent ion has no moment in its ground state, since its orbital moment, which is left out here, cancels its spin. r²SCAN+rVV10 also puts its one empty majority-spin 4f level at or just above the Fermi level, which closes any real gap or makes it far too narrow.", "The magnetic order is undecided, since the lowest states are too close to rank with confidence."], "on_the_method": {"known_error": "We have no test on magnets or on bands as narrow as its electrons' and holes', whose masses depend strongly on the functional, and whose real carriers often hop as small polarons."}}, "run_times": {"this_property": ["r²SCAN+rVV10 single point with band energies, 8 runs (72 atoms, 64 k-points, spin-polarised): from 69 s (bands at 2 k-points) to 4.6 min (bands at 160 k-points) on 16 vCPUs (AMD EPYC), summing to 25 min.", "BoltzTraP2, band interpolation and Boltzmann transport (72 atoms, 19 bands, 237 irreducible k-points): 7 s on 4 vCPUs (AMD EPYC).", "Together these used 6.8 vCPU-hours."]}}